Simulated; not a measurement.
{"fragment": "H", "formula": "H", "covered_by": "N(CH3)2*, 3 in the cell, or 3.0 a nm²", "face": "RhAl(110)", "about": "Part of a network of reactions for the thermal atomic layer deposition of RhAl on itself. The slab was cut from the crystal at rev-vdW-DF2's lattice (a = 2.990 Å), and is 6.4 Å thick, with its lowest 50% of atoms held and Al and Rh outermost. In rev-vdW-DF2 it had the lowest surface energy of 8 endings of 5 low-index faces that aren't polar, each in its smallest cell, at chemical potentials midway between those of the film's equilibria with its two neighbouring solids. In rev-vdW-DF2's tests of this slab with Cl, CO and an adatom, a finer k-mesh than the energies' moved an energy of adsorption by up to 0.04 eV (2.3%), a wider cell (where the site was the same) by 0.009 eV (0.5%), and more held layers by 0.06 eV (3.7%), where the percentages are of those energies' mean size.", "method": "Plane-wave PAW DFT in our DFT code. rev-vdW-DF2 made the structures and vibrations, from starts that learned potentials proposed, and r²SCAN+rVV10, optB88-vdW and RPBE are single points on those structures. optB88-vdW is close kin to rev-vdW-DF2, so their agreement shows little. RPBE has no dispersion, so it binds large fragments too weakly, to the slab and to each other. A star marks what is adsorbed. Energies are electronic, with no zero-point energy unless they say so. PET-MAD ran with D3 dispersion. The slab is Al32Rh32, with its lowest 32 atoms held, in a cell of 1.01 nm² by 22.5 Å, with a dipole correction. Its k-mesh is 2×2 shifted for structures and 3×3 for energies, which are extrapolated from a Gaussian smearing of 0.2 eV. Each energy had a search for lower electronic states. rev-vdW-DF2's also tested for a magnet, and the other methods have spin only where it found one. In a bond or a structure the slab's atoms are marked (s) and the layer's (l), and z is from the slab's highest atom under the layer alone. Atoms count as bonded within 1.22 times the sum of their covalent radii plus 0.1 Å, and hollows of different stacking aren't told apart. Wavenumbers are with the slab held still, so by the reduced mass the stretch of a bond to one of its atoms is too low, by up to about half where that atom is much the lighter. The layer is held still too, so the stretch of a heavy atom's bond to one of its light atoms can be several times too low. The layer's copies are spectators, and whatever the equation names is added to them. Every structure has that same count, which stay whole on the slab but are arranged anew, and its energy is taken against the layer alone, as its own search arranged it, which needn't be the lowest way. What is added can squeeze the spectators into the rest of a small cell, which can cost more than on a wide face at this coverage. Only a metal atom that is added, bare or in a complex, may bond to spectators, and not if one of its ligands is their like. Any other bond to one counts as another species, and so as another step. Whether such a layer would form, or last at a process's temperature, isn't tested here.", "the_layer_alone_in_rev-vdW-DF2": {"copies_by_their_bonds": {"N to 1 Al and 1 Rh": 3}}, "known_errors": ["Against 9 binding energies of H, O and small molecules on Ru, Rh and Ir, derived from measurements, the mean absolute error was 0.33 eV (29% of the mean size) in rev-vdW-DF2, 0.49 (43%) in r²SCAN+rVV10, 0.33 (29%) in optB88-vdW and 0.29 (25%) in RPBE. In rev-vdW-DF2, all of them were too strong. RPBE's error is mostly that of NH₃ and two alkanes, which it binds too weakly or not at all. In rev-vdW-DF2, 7 differences between them of over 0.2 eV (0.61 on average) were 25% off, and 100% had the right sign. So rev-vdW-DF2 missed our pass mark (0.2 eV and 25%, with differences under 50% off and 85% right in sign). Trends between faces are barely tested. No measured case had a halogen, a precursor or a large ligand, or was on Mo or a compound.", "That check is of clean faces. Among spectators only two values were checked, water's binding among O on Ru and CO's barrier to burning among O on Rh (with 0.44 of a layer, against the measured 0.5), and the mean absolute error was 0.18 eV (20% of the mean size) in rev-vdW-DF2, 0.33 (37%) in r²SCAN+rVV10, 0.18 (21%) in optB88-vdW and 0.27 (30%) in RPBE. These are too few for a pass.", "A lower arrangement may exist. A fragment that is no step's reactant has seldom had such a start.", "Of 161 random states and tops on covered faces, a search twice as long from another seed found one lower by over 0.1 eV for 29 (18%), by 1.12 eV at most, and only a higher one for 25. It found one for 1 of the 2 that had none.", "In 14 random cases with no spin in the narrower cells, VASP's r²SCAN+rVV10 gave the saddles' heights over their two ends within 0.008 eV of this program's on average (1.0% of their mean size), and 0.04 eV at worst."], "search": "The learned potential PET-MAD relaxed 72 starts, and then 32 changes to the lowest. Some were set aside, as a spectator broke up (9 starts). Another learned potential relaxed the lowest again. DFT relaxed 5 of the proposed structures.", "reaction": "0.5 H2(g) → H*", "its_energy_eV": {"covered": {"rev-vdW-DF2": -0.49, "r²SCAN+rVV10": -0.6, "optB88-vdW": -0.45, "RPBE": -0.35, "range": "0.25 eV, 53% of their mean size (0.15 eV without RPBE)", "signs": "agree"}, "clean": {"rev-vdW-DF2": -0.49, "r²SCAN+rVV10": -0.6, "optB88-vdW": -0.43, "RPBE": -0.37}}, "rise_from_the_clean_face_eV": {"rev-vdW-DF2": 0.01, "r²SCAN+rVV10": 0.0, "optB88-vdW": -0.02, "RPBE": 0.01, "range": "0.03 eV, of values near zero (0.03 eV without RPBE)", "signs": "too near zero to tell"}, "in_rev-vdW-DF2": {"bonded": "H to 1 Rh", "bonded_on_the_clean_face": "H to 1 Al and 2 Rh", "bonds_to_the_slab_Å": {"H1–Rh(s)": [1.63]}, "bader_charge_e": -0.2, "work_function_eV": {"the_layer_alone": 3.71, "with_it": 3.74}, "wavenumbers_cm-1": "199 333 1776", "to_the_nearest_spectators_Å": ["H1–H(l) 3.37", "H1–H(l) 3.47", "H1–N(l) 4.14"], "structure_Å": "H1 0.00 0.00 1.21; Rh(s) 0.38 -0.34 -0.34; H(l) 0.89 -3.16 1.95; H(l) -1.69 -3.00 1.71; N(l) 4.11 -0.35 1.52"}, "run_times": ["a search for a fragment's layers with the learned potential PET-MAD (136 atoms): 3,224 s on 16 vCPUs (AMD EPYC).", "anneals by molecular dynamics, and relaxations with a learned potential, and not DFT (91 atoms): 110 s on one shared H100.", "relaxations with a learned potential, and not DFT, 2 runs (91 to 92 atoms): 1 to 2 s each on one shared H100.", "rev-vdW-DF2 relaxation of a slab in our DFT code, 10 runs (91 to 92 atoms): 44 to 111 s each on 16 vCPUs (AMD EPYC, Intel Xeon).", "rev-vdW-DF2 single point on a slab in our DFT code, with a search for lower electronic states, 5 runs (91 to 92 atoms): 28 to 298 s each on 16 vCPUs (AMD EPYC, Intel Xeon).", "a search for a fragment's poses with the learned potential PET-MAD (65 atoms): 48 s on 16 vCPUs (Intel Xeon).", "a search for a fragment's poses among spectators with the learned potential PET-MAD (92 atoms): 193 s on 16 vCPUs (AMD EPYC).", "r²SCAN+rVV10 single point on a slab in our DFT code, with a search for lower electronic states, 2 runs (91 to 92 atoms): 80 to 138 s each on 16 vCPUs (AMD EPYC, Intel Xeon).", "optB88-vdW single point on a slab in our DFT code, with a search for lower electronic states, 2 runs (91 to 92 atoms): 29 to 52 s each on 16 vCPUs (AMD EPYC, Intel Xeon).", "RPBE single point on a slab in our DFT code, with a search for lower electronic states, 2 runs (91 to 92 atoms): 40 to 42 s each on 16 vCPUs (AMD EPYC, Intel Xeon).", "rev-vdW-DF2 force constants of an adsorbate by finite differences in our DFT code (92 atoms): 77 s on 16 vCPUs (Intel Xeon)."]}